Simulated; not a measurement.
{"formula": "ScNiPd", "space_group": "C2/m", "property": "Bader charges", "method": {"name": "r²SCAN, with Bader's analysis of the density", "program": "our DFT code", "known_error": "In our tests on over 100 crystals, our DFT code's and VASP's mean charges of an element differed by 0.01 e in the median, and by about 0.3 e at most, in perchlorates, where our DFT code's match a calculation with all the electrons."}, "notes": ["Sites are numbered by element in the order of the structure's list, and are given only where an element's atoms differ by 0.05 e or more.", "A Bader charge is not an oxidation state: in a salt it's usually smaller, and in an alloy it also counts how the atoms share the space.", "Our own script averages the atoms' charges, and gives any maximum of the density on a bond between two like atoms of a non-metal or metalloid to those atoms.", "Electrons between the atoms, as in an electride, count as an atom's unless the density has a maximum there."], "values": {"mean_charges_e": {"Sc": 1.56, "Ni": -0.65, "Pd": -0.9}, "charges_of_unlike_sites_e": {"Pd1": -1.01, "Pd2": -0.79}, "mean_basin_volumes_Å3": {"Sc": 10.1, "Ni": 15.6, "Pd": 19.1}}, "structure": {"cell": {"a": 8.217, "b": 4.065, "c": 5.465, "beta": 100.94}, "sites": [["Sc", "4i", 0.3439, 0, 0.214], ["Ni", "4i", 0.3308, 0, 0.6897], ["Pd", "2a", 0, 0, 0], ["Pd", "2c", 0, 0, 0.5]], "relaxed_in": "r²SCAN", "starting_structure": "a calculated one from the Alexandria database"}, "ground_state": {"method": "r²SCAN", "program": "our DFT code", "energy_above_hull_meV_per_atom": 102, "magnetic_order": "none"}, "run_times": {"this_property": ["Our DFT code, r²SCAN single point with Bader charges (6 atoms, 972 k-points): 29 s on 4 vCPUs (AMD EPYC)."]}}